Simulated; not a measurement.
{"material": "amorphous Si₂N₂O", "defect": "Si in place of O", "method": "These results are calculated by density functional theory, in the hybrid HSE06 unless a key names another functional. The film is modelled by 6 periodic cells, with no surface, which were chosen from 32 for a low energy, a wide gap and few dangling bonds. First the learned potential PET-MAD-S 1.6 quenched 1 from the melt at about 60 K/ps, with springs to keep hot anions from pairing; learned NEP potentials quenched 5 from the melt at about 4 K/ps and a chosen density, with springs against gas molecules, and the learned PET-MAD-S 1.6 annealed those. r²SCAN then aged each by keeping whichever of over 100 local disturbances lowered it, and r²SCAN+rVV10 relaxed it to zero stress. Plain r²SCAN then relaxed its atoms once more. Each site is a random O atom of a cell. The film only relaxes about the defect, and isn't melted or annealed with it, so an impurity that was there during growth may be bonded otherwise. Our plane-wave PAW DFT code relaxed each charge at fixed volume and spin, first in r²SCAN (500 eV) from distorted starts and from the neighbouring charges' structures, and then in HSE06 (450 eV) from the best of those, at the k-point (¼, ¼, ¼), with Γ too for the band edges. Spin–orbit coupling and zero-point motion are left out. Charged cells have Kumagai and Oba's correction, and vertical levels that of Gake et al., both in our own code, with the film's dielectric constants from perturbation theory in r²SCAN, at Γ in one to three of its cells. A carrier that is trapped away from the defect gets a point charge of its own, even in a neutral cell. With a distant carrier the correction is rough, and can be off by more than the error stated below.", "known_error": "In our tests, mostly on vacancies, H and main-group guests in oxides and nitrides, a site's thermodynamic level in HSE06 moved by 0.05 eV in VASP at the same structures (root mean square), by 0.2 in a cell four times as large, and by 0.2 with 60% more starts, which moved a mean of six sites by 0.1. Most hardly moved, and a few by 1 eV or more. Those starts moved HSE06's vertical levels by 0.4 eV, and formation energies in both HSE06 and r²SCAN by 0.2, apart from two sites in Si₃N₄. Where we compared them, HSE06's gaps of such cells lay from about 1.5 eV under measured ones (SiO₂ and AlN) to about 1 over (Nb₂O₅), so whether a level near an edge is in a real film's gap isn't settled.", "check_against_measurements": "We found no measured level of an identified defect in an amorphous nitride. In HSE06, eleven vertical levels in amorphous oxides were 0.9 eV from measured absorption, photoemission and detrapping energies (root mean square), which misses our bar of 0.6, though an absorption also has the attraction that these leave out. The error in a change was 1.2 eV, against 2.1 for predicting none. HSE06's thermodynamic levels in two silicate glasses failed against redox potentials in melts: under 80% of pairs were in order, and changes were worse than predicting none. A melt compensates each charge and these cells don't, and the errors follow the defect's charge, by about 1 eV for each unit.", "definitions": "A level is the Fermi level at which two relaxed charges are equal in energy, whatever barrier lies between them. A vertical level keeps the atoms of its first charge, and has no attraction between electron and hole. Each method's edges are its own highest filled and lowest empty levels of the same cell with nothing added. They can be tail states, and they and the film's own traps can lie on the miscoordinated atoms that a fast quench leaves. U is the level at which a charge gains an electron less that at which it loses one. It is given only at sites where every carrier is on or beside the defect, so its mean needn't be the difference of the mean levels. A carrier counts as spread if under about half of it lies in a sphere of 15 atoms' volume. So small a cell can't hold a shallow, hydrogen-like state. A state with no unpaired electron is spin-restricted. Each method has its own state of each charge, which is the lowest that it found, except that one with a spread carrier has to be 0.7 eV lower to count, and one with a carrier trapped elsewhere 0.5 eV. Charges that weren't tried can be lower, as the film itself can trap further carriers. A bond is any contact within 0.45 Å of the covalent radii's sum that no third atom bridges at over 80°. But two cations, or two anions, that have two N or O neighbours in common count as bonded only if they share a filled orbital near the gap. Formation energies have the Fermi level at the method's own valence edge, and exchange atoms with Si and O₂ molecules. They leave out what the glass itself gained, where undoing the defect shows a gain. An atom's spin or share is that in its Voronoi cell. Where a state lists contacts between the film's cations, two that have an N or O neighbour in common appear only if they share a filled orbital near the gap. A real bond can be missing from that list.", "charges_tried": ["+2", "+1", "0", "−1", "−2"], "site": "4 of 6", "place_angstrom": [3.49, 5.1, 2.18], "bonds_of_the_O_that_was_there_in_r2scan": "Si at 1.57, Si at 1.63 Å", "the_host_cells_atoms_by_number_of_bonds_in_r2scan": {"N": {"2": 1, "3": 42, "4": 1}, "O": {"2": 21, "3": 1}, "Si": {"4": 43, "5": 1}}, "structure_before_relaxing_made_from_the_r2scan_host": {"lattice_angstrom": [[10.914, -0.054, 0.13], [-0.053, 10.966, 0.241], [0.13, 0.241, 10.804]], "positions_angstrom": {"N1": [7.07, 7.89, 7.65], "N2": [8.35, 8.56, 3.06], "N3": [9.15, 5.31, 3.82], "N4": [4.66, 2.95, 1.29], "N5": [0.16, 7.31, 9.92], "N6": [0.18, 7.77, 3.77], "N7": [9.4, 1.36, 2.13], "N8": [4.72, 7.59, 9.45], "N9": [7.15, 4.11, 5.3], "N10": [1.96, 6.48, 0.44], "N11": [10.13, 6.5, 1.86], "N12": [2.48, 6.41, 8.42], "N13": [0.32, 10.53, 9.38], "N14": [7.04, 9.57, 5.29], "N15": [10.69, 0.41, 7.08], "N16": [4.58, 2.88, 9.33], "N17": [0.65, 8.8, 1.21], "N18": [1.11, 5.06, 3.79], "N19": [4.57, 0.67, 7.57], "N20": [6.7, 1.43, 5.86], "N21": [6.26, 9.37, 9.93], "N22": [10.74, 10.15, 3.73], "N23": [9.74, 8.45, 8.15], "N24": [2.72, 9.41, 2.91], "N25": [6.81, 4.29, 10.28], "N26": [9.08, 0.67, 4.9], "N27": [0.22, 2.04, 4.36], "N28": [8.83, 8.58, 10.92], "N29": [4.14, 2.86, 6.56], "N30": [2.09, 1.67, 8.58], "N31": [4.63, 4.91, 4.65], "N32": [6.81, 4.12, 2.55], "N33": [9.22, 5.74, 6.67], "N34": [9.28, 2.9, 6.58], "N35": [4.42, 7.42, 1.33], "N36": [1.86, 0.17, 0.3], "N37": [9.03, 4.03, 0.93], "N38": [4.16, 11.0, 5.42], "N39": [3.83, 0.69, 2.48], "N40": [4.1, 5.25, 10.42], "N41": [7.07, 0.14, 3.15], "N42": [5.15, 9.08, 3.41], "N43": [2.75, 3.19, 3.56], "N44": [4.99, 5.14, 7.8], "O45": [4.12, 9.87, 0.55], "O46": [9.26, 8.27, 5.68], "O47": [2.71, 5.19, 6.16], "O48": [7.08, 1.91, 0.96], "O49": [8.5, 10.62, 9.13], "O50": [2.2, 10.32, 7.25], "O51": [0.53, 4.55, 7.42], "O52": [0.39, 3.21, 2.02], "O53": [0.66, 7.03, 6.59], "O54": [3.16, 6.91, 3.8], "O55": [2.4, 3.08, 10.89], "O56": [7.64, 10.5, 0.95], "O57": [7.62, 6.35, 1.67], "O58": [9.33, 3.99, 8.99], "O59": [6.92, 3.19, 7.84], "O60": [5.27, 2.46, 3.88], "O61": [7.24, 6.82, 5.12], "O62": [8.61, 6.26, 9.69], "O63": [4.64, 9.01, 7.33], "O64": [10.91, 2.27, 10.65], "O65": [2.31, 8.95, 9.78], "Si66": [10.14, 1.57, 5.9], "Si67": [4.92, 8.69, 10.79], "Si68": [10.18, 0.81, 3.57], "Si69": [3.12, 10.66, 1.51], "Si70": [9.83, 4.28, 7.47], "Si71": [10.1, 2.67, 1.21], "Si72": [4.06, 10.4, 3.85], "Si73": [8.49, 4.71, 10.17], "Si74": [4.24, 4.56, 6.29], "Si75": [7.34, 8.14, 6.09], "Si76": [5.95, 3.99, 4.05], "Si77": [0.45, 7.12, 0.78], "Si78": [3.76, 2.05, 8.1], "Si79": [3.02, 5.13, 3.75], "Si80": [7.46, 0.29, 4.84], "Si81": [9.49, 7.61, 9.65], "Si82": [1.08, 3.31, 3.5], "Si83": [1.27, 9.93, 10.63], "Si84": [4.96, 1.43, 6.0], "Si85": [6.85, 9.4, 3.58], "Si86": [3.91, 3.59, 10.72], "Si87": [3.82, 10.33, 7.02], "Si88": [7.53, 2.85, 6.39], "Si89": [4.01, 2.37, 2.79], "Si90": [1.83, 7.37, 9.63], "Si91": [4.12, 6.09, 8.93], "Si92": [8.19, 5.49, 5.26], "Si93": [9.91, 10.19, 8.44], "Si94": [7.82, 0.76, 1.75], "Si95": [9.74, 8.76, 4.12], "Si96": [0.96, 9.08, 2.88], "Si97": [5.79, 8.5, 8.45], "Si98": [8.3, 4.97, 2.28], "Si99": [8.69, 7.56, 1.66], "Si100": [5.88, 3.93, 8.82], "Si101": [3.5, 6.02, 0.91], "Si102": [1.57, 5.78, 7.13], "Si103": [6.31, 3.32, 1.07], "Si104": [1.55, 1.88, 10.25], "Si105": [3.93, 7.98, 2.88], "Si106": [10.0, 7.32, 6.88], "Si107": [7.79, 9.88, 10.4], "Si108": [1.26, 0.34, 7.84], "Si109": [10.73, 6.05, 3.49], "Si110": [3.49, 5.1, 2.18]}}, "gap_in_hse06_ev": 4.78, "gap_in_r2scan_ev": 3.81, "levels": [{"charges": "+2/+1", "above_valence_edge_in_hse06_ev": 2.93, "below_conduction_edge_in_hse06_ev": 1.85, "above_valence_edge_in_r2scan_ev": 2.19}, {"charges": "+1/0", "above_valence_edge_in_hse06_ev": 2.27, "below_conduction_edge_in_hse06_ev": 2.51, "above_valence_edge_in_r2scan_ev": 1.55}, {"charges": "0/−1", "above_valence_edge_in_hse06_ev": 3.5, "below_conduction_edge_in_hse06_ev": 1.28, "above_valence_edge_in_r2scan_ev": 2.72, "notes_on_hse06": ["Here a carrier lies mainly on the film's atoms beyond the defect's first neighbours at charge −1, in a trap that the film has anyway or that the defect made."]}, {"charges": "−1/−2", "above_valence_edge_in_hse06_ev": 3.53, "below_conduction_edge_in_hse06_ev": 1.25, "above_valence_edge_in_r2scan_ev": 2.94, "notes_on_hse06": ["Here a carrier lies mainly on the film's atoms beyond the defect's first neighbours at charge −1 and −2, in a trap that the film has anyway or that the defect made."]}, {"charges": "+2/0", "above_valence_edge_in_hse06_ev": 2.6, "below_conduction_edge_in_hse06_ev": 2.18, "above_valence_edge_in_r2scan_ev": 1.87}], "vertical_levels": [{"from_charge": "+2", "to_charge": "+1", "above_valence_edge_in_hse06_ev": 3.81, "below_conduction_edge_in_hse06_ev": 0.97}, {"from_charge": "0", "to_charge": "+1", "above_valence_edge_in_hse06_ev": 0.75, "below_conduction_edge_in_hse06_ev": 4.03}, {"from_charge": "0", "to_charge": "−1", "above_valence_edge_in_hse06_ev": 4.84, "below_conduction_edge_in_hse06_ev": -0.06, "notes_on_hse06": ["Here it lies within the conduction band."]}], "u_by_charge_in_hse06_ev": {"+1": -0.66}, "states_in_hse06": [{"charge": "+2", "unpaired_electrons": 0, "carriers": "on or beside the defect", "lowest_of_the_charges_tried_at_fermi_levels": "below 2.60 eV", "formation_energy_in_r2scan_ev": 3.51, "correction_included_in_hse06_ev": 1.27, "bonds_of_the_added_Si": "N at 1.74, N at 1.75, Si at 2.18, Si at 2.32 Å", "new_bonds_between_anions": ["N18–Si110 at 1.75 Å", "N43–Si110 at 1.73 Å"], "unpaired_electrons_tried_in_either_method": [0, 2], "starts": {"HSE06": 1, "r²SCAN": 10}, "largest_force_ev_per_angstrom": 0.034, "relaxed_positions_of_atoms_that_moved_over_0.15_angstrom": {"N4": [4.66, 3.14, 1.36], "N9": [7.33, 4.03, 5.32], "N18": [0.88, 4.94, 3.46], "N31": [5.0, 5.0, 4.97], "N35": [4.35, 7.33, 1.44], "N42": [5.23, 9.26, 3.26], "N43": [2.64, 3.19, 3.24], "N44": [5.05, 5.11, 7.99], "O47": [2.94, 5.44, 6.13], "O51": [0.66, 4.55, 7.29], "O52": [0.39, 2.96, 1.91], "O54": [3.67, 7.42, 4.29], "Si74": [4.46, 4.49, 6.51], "Si76": [6.11, 3.94, 4.12], "Si79": [3.61, 5.85, 4.58], "Si82": [0.93, 3.17, 3.4], "Si101": [3.33, 5.95, 1.03], "Si105": [4.02, 8.17, 2.88], "Si109": [10.6, 6.07, 3.36], "Si110": [2.55, 4.89, 2.94]}}, {"charge": "+1", "unpaired_electrons": 1, "carriers": "on or beside the defect", "formation_energy_in_r2scan_ev": 5.7, "correction_included_in_hse06_ev": 0.39, "bonds_of_the_added_Si": "N at 1.77, N at 1.79, Si at 2.18, Si at 2.28 Å", "new_bonds_between_anions": ["N18–Si110 at 1.77 Å", "N43–Si110 at 1.79 Å"], "atoms_with_most_spin": [{"atom": "Si105", "spin": 0.26, "from_the_added_atom_angstrom": 3.3, "bonds": "O at 1.69, N at 1.73, N at 1.75, N at 1.86 Å"}, {"atom": "Si110", "spin": 0.17}], "unpaired_electrons_tried_in_either_method": [1, 3], "starts": {"HSE06": 1, "r²SCAN": 14}, "largest_force_ev_per_angstrom": 0.034, "relaxed_positions_of_atoms_that_moved_over_0.15_angstrom": {"N4": [4.66, 3.12, 1.36], "N9": [7.35, 4.01, 5.31], "N18": [0.89, 4.97, 3.49], "N31": [5.02, 4.99, 4.99], "N42": [5.17, 9.24, 3.22], "N43": [2.66, 3.24, 3.26], "N44": [5.05, 5.11, 7.99], "O47": [2.94, 5.42, 6.14], "O51": [0.67, 4.56, 7.3], "O52": [0.39, 2.98, 1.92], "O54": [3.89, 7.5, 4.51], "Si74": [4.45, 4.49, 6.52], "Si76": [6.1, 3.94, 4.13], "Si79": [3.67, 5.92, 4.61], "Si82": [0.96, 3.2, 3.4], "Si101": [3.35, 6.0, 1.07], "Si109": [10.61, 6.09, 3.36], "Si110": [2.57, 5.01, 2.97]}}, {"charge": "0", "unpaired_electrons": 0, "carriers": "on or beside the defect", "lowest_of_the_charges_tried_at_fermi_levels": "above 2.60 eV and below 3.50 eV", "formation_energy_in_r2scan_ev": 7.25, "bonds_of_the_added_Si": "N at 1.77, N at 1.78, Si at 2.26, Si at 2.42 Å", "new_bonds_between_anions": ["N18–Si110 at 1.77 Å", "N43–Si110 at 1.78 Å"], "shortest_new_or_shortened_unbridged_contacts_between_the_films_cations": ["Si79–Si105 at 2.28 Å"], "unpaired_electrons_tried_in_either_method": [0, 2], "starts": {"HSE06": 1, "r²SCAN": 16}, "largest_force_ev_per_angstrom": 0.024, "relaxed_positions_of_atoms_that_moved_over_0.15_angstrom": {"N18": [0.85, 4.98, 3.49], "N31": [4.87, 5.13, 4.88], "N42": [5.25, 9.24, 3.24], "N43": [2.67, 3.3, 3.31], "O47": [2.68, 4.96, 6.29], "O52": [0.41, 2.99, 1.9], "O54": [3.35, 7.5, 5.65], "O60": [5.18, 2.6, 3.92], "Si79": [3.74, 6.48, 4.53], "Si82": [0.96, 3.23, 3.39], "Si101": [3.36, 5.93, 1.07], "Si105": [4.18, 7.97, 2.85], "Si109": [10.57, 6.08, 3.38], "Si110": [2.59, 5.07, 3.2]}}, {"charge": "−1", "unpaired_electrons": 1, "carriers": "some trapped elsewhere in the film", "lowest_of_the_charges_tried_at_fermi_levels": "above 3.50 eV and below 3.53 eV", "formation_energy_in_r2scan_ev": 9.97, "correction_included_in_hse06_ev": 0.16, "bonds_of_the_added_Si": "N at 1.78, N at 1.79, Si at 2.29, Si at 2.39 Å", "new_bonds_between_anions": ["N18–Si110 at 1.78 Å", "N43–Si110 at 1.79 Å"], "shortest_new_or_shortened_unbridged_contacts_between_the_films_cations": ["Si79–Si105 at 2.28 Å"], "atoms_with_most_spin": [{"atom": "Si105", "spin": 0.47, "from_the_added_atom_angstrom": 3.5, "bonds": "N at 1.71, N at 1.73, Si at 2.28 Å"}], "unpaired_electrons_tried_in_either_method": [1], "starts": {"HSE06": 2, "r²SCAN": 19}, "largest_force_ev_per_angstrom": 0.018, "relaxed_positions_of_atoms_that_moved_over_0.15_angstrom": {"N4": [4.64, 3.12, 1.34], "N9": [7.31, 4.02, 5.29], "N18": [0.92, 5.02, 3.52], "N24": [2.55, 9.66, 2.98], "N31": [4.92, 5.03, 4.95], "N35": [4.58, 7.25, 1.29], "N42": [5.21, 9.24, 3.24], "N43": [2.71, 3.31, 3.31], "O45": [4.01, 9.74, 0.59], "O47": [2.7, 5.0, 6.29], "O52": [0.42, 3.04, 1.92], "O54": [3.53, 7.57, 5.47], "Si74": [4.26, 4.5, 6.43], "Si79": [3.97, 6.46, 4.47], "Si101": [3.41, 5.96, 1.07], "Si105": [5.17, 7.55, 2.87], "Si109": [10.63, 6.11, 3.39], "Si110": [2.67, 5.1, 3.18]}}, {"charge": "−2", "unpaired_electrons": 0, "carriers": "some trapped elsewhere in the film", "lowest_of_the_charges_tried_at_fermi_levels": "above 3.53 eV", "formation_energy_in_r2scan_ev": 12.9, "correction_included_in_hse06_ev": 0.84, "bonds_of_the_added_Si": "N at 1.78, N at 1.80, Si at 2.30, Si at 2.40 Å", "new_bonds_between_anions": ["N18–Si110 at 1.78 Å", "N43–Si110 at 1.80 Å"], "shortest_new_or_shortened_unbridged_contacts_between_the_films_cations": ["Si85–Si105 at 2.25 Å", "Si79–Si105 at 2.31 Å"], "trapped_pairs": [{"what": "a pair of electrons", "mainly_on": [{"atom": "Si105", "share": 0.2, "from_the_added_atom_angstrom": 3.6, "bonds": "N at 1.74, N at 1.74, Si at 2.25, Si at 2.31 Å"}, {"atom": "Si85", "share": 0.13, "from_the_added_atom_angstrom": 5.8, "bonds": "N at 1.76, N at 1.80, N at 1.80, N at 1.90, Si at 2.25 Å"}, {"atom": "Si79", "share": 0.1, "from_the_added_atom_angstrom": 2.3, "bonds": "O at 1.56, N at 1.78, Si at 2.30, Si at 2.31 Å"}]}], "unpaired_electrons_tried_in_either_method": [0], "starts": {"HSE06": 1, "r²SCAN": 9}, "largest_force_ev_per_angstrom": 0.014, "relaxed_positions_of_atoms_that_moved_over_0.15_angstrom": {"N4": [4.64, 3.14, 1.34], "N9": [7.33, 3.98, 5.28], "N10": [1.99, 6.63, 0.48], "N18": [0.93, 5.03, 3.54], "N24": [2.47, 9.75, 2.98], "N31": [4.94, 5.02, 4.93], "N35": [4.61, 7.29, 1.32], "N42": [5.01, 9.34, 3.44], "N43": [2.72, 3.35, 3.33], "O45": [4.01, 9.77, 0.61], "O47": [2.68, 4.91, 6.33], "O52": [0.42, 3.06, 1.93], "O54": [3.57, 7.39, 5.64], "O56": [7.74, 10.62, 0.8], "Si72": [3.84, 10.43, 3.87], "Si79": [4.05, 6.49, 4.46], "Si85": [6.77, 9.24, 3.47], "Si101": [3.45, 6.01, 1.1], "Si105": [5.23, 7.71, 2.9], "Si110": [2.68, 5.14, 3.21]}}]}